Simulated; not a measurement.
{"formula": "Ti6NiCu", "space_group": "I4/mmm", "property": "magnetic ground state among collinear orders", "method": {"name": "r²SCAN", "program": "dft", "known_error": "On metals of V to Ni other than oxides and halides in our tests, it told rightly whether a magnet has a net moment or is an antiferromagnet in 82 of 96, made strong magnets' net moments 14% too large on average, and gave moments to 13 of 22 that have no magnetic order. Its competing phases and elements may have used any of our builds. Put on one zero, their energies agreed within 0.13 meV per atom in nine of ten, but about one magnetic run in fifty ended in another state."}, "notes": ["The moments are spins alone, and a site's is that within a sphere whose radius is about 0.4 of its atom's shortest bond.", "A label such as Ti2 counts that element's sites, in the structure's order.", "Plain r²SCAN's moments in the antiferromagnetic metals that we tested were about right where the measured ones are large, but 1 to 2 μB too high where those are about 2 μB or less. Plain r²SCAN also gives moments, small or large, to many metals that have no magnetic order."], "caution": "Some of these results are doubtful; see the notes after them.", "structure": {"cell": {"a": 4.145, "c": 14.383}, "sites": [["Ti", "4e", 0, 0, 0.2498], ["Ti", "8g", 0, 0.5, 0.1136], ["Ni", "2a", 0, 0, 0], ["Cu", "2b", 0, 0, 0.5]], "relaxed_in": "r²SCAN", "starting_structure": "a calculated one from the Alexandria database"}, "values": {"magnetic_order": "antiferromagnetic", "kind_of_order_is_decided_in_this_method": false, "net_moment_μB_per_formula_unit": 0.0, "site_moments_μB": {"Ti2": [0.21, -0.21, 0.07, -0.07], "Ni": [0.44, -0.44]}, "list_of_orders": [{"order": "the ground state's order (spins opposed in half of the Ti2–Ti2 pairs at 4.13 Å and half of the Ni–Ni pairs at 4.13 Å)", "energy_meV_per_magnetic_atom": -1.4}, {"order": "parallel spins (0.1 μB on Ti)", "energy_meV_per_magnetic_atom": 0}, {"order": "another order (no moment on Ti and 0.3 μB on Ni)", "energy_meV_per_magnetic_atom": 1.1}]}, "ground_state": {"method": "r²SCAN", "program": "dft", "energy_above_hull_meV_per_atom": 45}, "notes_on_the_results": {"notes": ["By their coarse meshes of k-points, the list's energies can be several meV off.", "The magnetic order is undecided, since the lowest states are too close to rank with confidence. One of them has a net moment of 0.9 μB per formula unit, and the values are for another. Spins are opposed in half of the Ni–Ni pairs at 4.15 Å and in all at 5.86 Å. The spins form alternating (101) layers, 4.0 Å apart. DFT often gives a metal weak moments that the real one lacks, so this one's may not be real.", "This is the lowest state found from five collinear starts. The list's distances and energies, per Ni, are from rougher runs with fewer k-points, on the structure relaxed from parallel spins. With the two compared states relaxed and with the full k-points, this state lies 2.6 meV per Ni below parallel spins. The list leaves out further states, from +7.4 up."]}}